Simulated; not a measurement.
{"series": "Adatoms at an A step (with a square microfacet) of Au(111)", "what_changes": "the adatom", "about": "These values are gathered from the members' own records, and the series may have further members that aren't given here. A pair of members is compared in the methods that have both. The methods disagree on it if two put it in opposite orders, each by more than any stated margin, and it's otherwise too close to tell if one is within that margin. Signs are counted likewise. A percentage is null where the mean size is within the margin. Agreement between methods doesn't show that they're right.", "quantities": [{"quantity": "barrier for hopping along the step's foot, in eV", "methods_and_checks": ["Plane-wave PAW in the DFT code. Sites and paths were searched on a learned potential that was corrected to each member's first method, and were converged in every semilocal one, while any hybrid's values are single points. The steps lie only four to six rows apart, and wider terraces weren't tried. That, the slab's thinness and its k-mesh can each move a small value by a large part of itself. A barrier for hopping is the highest saddle on the lowest route that was found from the adatom's lowest site to a copy of it, less that site's energy. Against 5 measured barriers along steps, r²SCAN+rVV10's median error is 35% (0.27 eV), and against 10 measured Ehrlich–Schwoebel barriers it is 0.15 eV (120% of their mean size), with 0.68 eV the worst. PBEsol's are 39% and 136%, and RPBE's 30% and 98%. Always guessing the median measured value would err by 18% and 0.05 eV (44%), so both miss our marks. It was noticed afterwards that one measured descent probably counts from a trap at the step's brink. Counted so, r²SCAN+rVV10's median error falls to 0.10 eV (85%), which still misses. Real steps have kinks, at which descent can be easier."], "members": [{"member": "Mg", "note": "Its own record lists a doubt, and the adatom is only metastable on the surface.", "r²SCAN+rVV10": 0.425, "PBEsol": 0.427, "RPBE": 0.423}, {"member": "Al", "note": "Its own record lists a doubt, and the adatom is only metastable on the surface.", "r²SCAN+rVV10": 0.701, "PBEsol": 0.718, "RPBE": 0.687}, {"member": "Cr", "r²SCAN+rVV10": 0.436, "PBEsol": 0.519, "RPBE": 0.44}, {"member": "Mn", "r²SCAN+rVV10": 0.504, "PBEsol": 0.573, "RPBE": 0.495}, {"member": "Fe", "note": "Its own record lists a doubt, and the adatom is only metastable on the surface.", "r²SCAN+rVV10": 0.556, "PBEsol": 0.673, "RPBE": 0.536}, {"member": "Co", "r²SCAN+rVV10": 0.615, "PBEsol": 0.713, "RPBE": 0.572}, {"member": "Ni", "r²SCAN+rVV10": 0.619, "PBEsol": 0.764, "RPBE": 0.62}, {"member": "Cu", "r²SCAN+rVV10": 0.587, "PBEsol": 0.622, "RPBE": 0.508}, {"member": "Zn", "r²SCAN+rVV10": 0.539, "PBEsol": 0.548, "RPBE": 0.458}, {"member": "Mo", "note": "Its own record lists a doubt, and the adatom is only metastable on the surface.", "r²SCAN+rVV10": 0.48, "PBEsol": 0.645, "RPBE": 0.503}, {"member": "Ru", "note": "Its own record lists a doubt, and the adatom is only metastable on the surface.", "r²SCAN+rVV10": 0.643, "PBEsol": 0.785, "RPBE": 0.638}, {"member": "Rh", "note": "Its own record lists a doubt, and the adatom is only metastable on the surface.", "r²SCAN+rVV10": 0.669, "PBEsol": 0.831, "RPBE": 0.683}, {"member": "Pd", "r²SCAN+rVV10": 0.592, "PBEsol": 0.649, "RPBE": 0.519}, {"member": "Ag", "r²SCAN+rVV10": 0.378, "PBEsol": 0.419, "RPBE": 0.312}, {"member": "In", "r²SCAN+rVV10": 0.275, "PBEsol": 0.307, "RPBE": 0.188}, {"member": "Sn", "r²SCAN+rVV10": 0.423, "PBEsol": 0.454, "RPBE": 0.377}, {"member": "Sb", "r²SCAN+rVV10": 0.6, "PBEsol": 0.635, "RPBE": 0.544}, {"member": "Ir", "note": "Its own record lists a doubt, and the adatom is only metastable on the surface.", "r²SCAN+rVV10": 0.858, "PBEsol": 0.988, "RPBE": 0.821}, {"member": "Pt", "r²SCAN+rVV10": 0.774, "PBEsol": 0.827, "RPBE": 0.685}, {"member": "Au", "r²SCAN+rVV10": 0.489, "PBEsol": 0.529, "RPBE": 0.414}, {"member": "Bi", "r²SCAN+rVV10": 0.525, "PBEsol": 0.55, "RPBE": 0.481}], "agreement": {"margin": 0.02, "all methods": {"on_each_member's_sign": {"agree": 21, "disagree": 0}, "on_each_pair's_order": {"agree": 173, "disagree": 14, "too_close_to_tell": 23}}, "PBEsol against r²SCAN+rVV10": {"on_each_member's_sign": {"agree": 21, "disagree": 0}, "on_each_pair's_order": {"agree": 178, "disagree": 12, "too_close_to_tell": 20}, "mean_difference": 0.0709, "mean_absolute_difference_as_percent_of_the_mean_size": 12.7, "mean_absolute_difference_in_changes_between_members_as_percent_of_their_mean_size": 39.0}, "RPBE against r²SCAN+rVV10": {"on_each_member's_sign": {"agree": 21, "disagree": 0}, "on_each_pair's_order": {"agree": 179, "disagree": 5, "too_close_to_tell": 26}, "mean_difference": -0.0373, "mean_absolute_difference_as_percent_of_the_mean_size": 7.4, "mean_absolute_difference_in_changes_between_members_as_percent_of_their_mean_size": 27.5}}}, {"quantity": "Ehrlich–Schwoebel barrier, by a hop, in eV", "methods_and_checks": ["Plane-wave PAW in the DFT code. Sites and paths were searched on a learned potential that was corrected to each member's first method, and were converged in every semilocal one, while any hybrid's values are single points. The steps lie only four to six rows apart, and wider terraces weren't tried. That, the slab's thinness and its k-mesh can each move a small value by a large part of itself. An Ehrlich–Schwoebel barrier is the descent's saddle less that of the terrace's hop. Against 5 measured barriers along steps, r²SCAN+rVV10's median error is 35% (0.27 eV), and against 10 measured Ehrlich–Schwoebel barriers it is 0.15 eV (120% of their mean size), with 0.68 eV the worst. PBEsol's are 39% and 136%, and RPBE's 30% and 98%. Always guessing the median measured value would err by 18% and 0.05 eV (44%), so both miss our marks. It was noticed afterwards that one measured descent probably counts from a trap at the step's brink. Counted so, r²SCAN+rVV10's median error falls to 0.10 eV (85%), which still misses. Real steps have kinks, at which descent can be easier."], "members": [{"member": "Mg", "note": "Its own record lists a doubt, and the adatom is only metastable on the surface.", "r²SCAN+rVV10": 0.26, "PBEsol": 0.269, "RPBE": 0.203}, {"member": "Al", "note": "Its own record lists a doubt, and the adatom is only metastable on the surface.", "r²SCAN+rVV10": 0.059, "PBEsol": 0.106, "RPBE": 0.06}, {"member": "Cr", "r²SCAN+rVV10": 0.33, "PBEsol": 0.35, "RPBE": 0.267}, {"member": "Mn", "r²SCAN+rVV10": 0.256, "PBEsol": 0.296, "RPBE": 0.209}, {"member": "Fe", "note": "Its own record lists a doubt, and the adatom is only metastable on the surface.", "r²SCAN+rVV10": 0.328, "PBEsol": 0.408, "RPBE": 0.29}, {"member": "Co", "r²SCAN+rVV10": 0.286, "PBEsol": 0.326, "RPBE": 0.218}, {"member": "Ni", "r²SCAN+rVV10": 0.194, "PBEsol": 0.373, "RPBE": 0.239}, {"member": "Cu", "r²SCAN+rVV10": 0.251, "PBEsol": 0.227, "RPBE": 0.133}, {"member": "Zn", "r²SCAN+rVV10": -0.064, "PBEsol": -0.038, "RPBE": -0.122}, {"member": "Mo", "note": "Its own record lists a doubt, and the adatom is only metastable on the surface.", "r²SCAN+rVV10": 0.326, "PBEsol": 0.388, "RPBE": 0.269}, {"member": "Ru", "note": "Its own record lists a doubt, and the adatom is only metastable on the surface.", "r²SCAN+rVV10": 0.365, "PBEsol": 0.468, "RPBE": 0.328}, {"member": "Rh", "note": "Its own record lists a doubt, and the adatom is only metastable on the surface.", "r²SCAN+rVV10": 0.352, "PBEsol": 0.501, "RPBE": 0.294}, {"member": "Pd", "r²SCAN+rVV10": 0.373, "PBEsol": 0.368, "RPBE": 0.25}, {"member": "Ag", "r²SCAN+rVV10": 0.197, "PBEsol": 0.173, "RPBE": 0.073}, {"member": "In", "r²SCAN+rVV10": 0.038, "PBEsol": 0.025, "RPBE": -0.006}, {"member": "Sn", "r²SCAN+rVV10": 0.087, "PBEsol": 0.106, "RPBE": 0.085}, {"member": "Sb", "r²SCAN+rVV10": 0.097, "PBEsol": 0.127, "RPBE": 0.107}, {"member": "Ir", "note": "Its own record lists a doubt, and the adatom is only metastable on the surface.", "r²SCAN+rVV10": 0.253, "PBEsol": 0.512, "RPBE": 0.277}, {"member": "Pt", "r²SCAN+rVV10": 0.364, "PBEsol": 0.366, "RPBE": 0.273}, {"member": "Au", "r²SCAN+rVV10": 0.004, "PBEsol": 0.011, "RPBE": -0.1}, {"member": "Bi", "r²SCAN+rVV10": 0.111, "PBEsol": 0.141, "RPBE": 0.103}], "agreement": {"margin": 0.02, "all methods": {"on_each_member's_sign": {"agree": 19, "disagree": 0, "too_close_to_tell": 2}, "on_each_pair's_order": {"agree": 160, "disagree": 19, "too_close_to_tell": 31}}, "PBEsol against r²SCAN+rVV10": {"on_each_member's_sign": {"agree": 20, "disagree": 0, "too_close_to_tell": 1}, "on_each_pair's_order": {"agree": 168, "disagree": 16, "too_close_to_tell": 26}, "mean_difference": 0.0493, "mean_absolute_difference_as_percent_of_the_mean_size": 25.4, "mean_absolute_difference_in_changes_between_members_as_percent_of_their_mean_size": 47.7}, "RPBE against r²SCAN+rVV10": {"on_each_member's_sign": {"agree": 19, "disagree": 0, "too_close_to_tell": 2}, "on_each_pair's_order": {"agree": 166, "disagree": 10, "too_close_to_tell": 34}, "mean_difference": -0.0484, "mean_absolute_difference_as_percent_of_the_mean_size": 25.6, "mean_absolute_difference_in_changes_between_members_as_percent_of_their_mean_size": 35.9}}}, {"quantity": "Ehrlich–Schwoebel barrier, by exchange, in eV", "methods_and_checks": ["Plane-wave PAW in the DFT code. Sites and paths were searched on a learned potential that was corrected to each member's first method, and were converged in every semilocal one, while any hybrid's values are single points. The steps lie only four to six rows apart, and wider terraces weren't tried. That, the slab's thinness and its k-mesh can each move a small value by a large part of itself. An Ehrlich–Schwoebel barrier is the descent's saddle less that of the terrace's hop. Against 5 measured barriers along steps, r²SCAN+rVV10's median error is 35% (0.27 eV), and against 10 measured Ehrlich–Schwoebel barriers it is 0.15 eV (120% of their mean size), with 0.68 eV the worst. PBEsol's are 39% and 136%, and RPBE's 30% and 98%. Always guessing the median measured value would err by 18% and 0.05 eV (44%), so both miss our marks. It was noticed afterwards that one measured descent probably counts from a trap at the step's brink. Counted so, r²SCAN+rVV10's median error falls to 0.10 eV (85%), which still misses. Real steps have kinks, at which descent can be easier."], "members": [{"member": "Mg", "note": "Its own record lists a doubt, and the adatom is only metastable on the surface.", "r²SCAN+rVV10": 0.001, "PBEsol": 0.067, "RPBE": -0.092}, {"member": "Cr", "r²SCAN+rVV10": 0.085, "PBEsol": 0.06, "RPBE": -0.038}, {"member": "Mn", "r²SCAN+rVV10": -0.065, "PBEsol": -0.055, "RPBE": -0.134}, {"member": "Fe", "note": "Its own record lists a doubt, and the adatom is only metastable on the surface.", "r²SCAN+rVV10": -0.121, "PBEsol": -0.128, "RPBE": -0.163}, {"member": "Co", "r²SCAN+rVV10": -0.073, "PBEsol": -0.113, "RPBE": -0.128}, {"member": "Ni", "r²SCAN+rVV10": -0.138, "PBEsol": -0.11, "RPBE": -0.169}, {"member": "Cu", "r²SCAN+rVV10": -0.024, "PBEsol": 0.019, "RPBE": -0.054}, {"member": "Zn", "r²SCAN+rVV10": -0.17, "PBEsol": -0.103, "RPBE": -0.149}, {"member": "Mo", "note": "Its own record lists a doubt, and the adatom is only metastable on the surface.", "r²SCAN+rVV10": -0.035, "PBEsol": -0.16, "RPBE": -0.154}, {"member": "Ru", "note": "Its own record lists a doubt, and the adatom is only metastable on the surface.", "r²SCAN+rVV10": -0.21, "PBEsol": -0.28, "RPBE": -0.205}, {"member": "Rh", "note": "Its own record lists a doubt, and the adatom is only metastable on the surface.", "r²SCAN+rVV10": -0.164, "PBEsol": -0.253, "RPBE": -0.247}, {"member": "Pd", "r²SCAN+rVV10": -0.044, "PBEsol": -0.01, "RPBE": -0.058}, {"member": "Ag", "r²SCAN+rVV10": 0.133, "PBEsol": 0.186, "RPBE": 0.1}, {"member": "In", "r²SCAN+rVV10": 0.018, "PBEsol": 0.046, "RPBE": 0.036}, {"member": "Sn", "r²SCAN+rVV10": -0.209, "PBEsol": -0.176, "RPBE": -0.193}, {"member": "Sb", "r²SCAN+rVV10": -0.26, "PBEsol": -0.295, "RPBE": -0.233}, {"member": "Ir", "note": "Its own record lists a doubt, and the adatom is only metastable on the surface.", "r²SCAN+rVV10": -0.343, "PBEsol": -0.394, "RPBE": -0.365}, {"member": "Pt", "r²SCAN+rVV10": -0.319, "PBEsol": -0.289, "RPBE": -0.262}, {"member": "Au", "r²SCAN+rVV10": -0.075, "PBEsol": -0.031, "RPBE": -0.079}, {"member": "Bi", "r²SCAN+rVV10": -0.291, "PBEsol": -0.248, "RPBE": -0.266}], "agreement": {"margin": 0.02, "all methods": {"on_each_member's_sign": {"agree": 15, "disagree": 2, "too_close_to_tell": 3}, "on_each_pair's_order": {"agree": 149, "disagree": 15, "too_close_to_tell": 26}}, "PBEsol against r²SCAN+rVV10": {"on_each_member's_sign": {"agree": 16, "disagree": 0, "too_close_to_tell": 4}, "on_each_pair's_order": {"agree": 159, "disagree": 10, "too_close_to_tell": 21}, "mean_difference": 0.00185, "mean_absolute_difference_as_percent_of_the_mean_size": 33.2, "mean_absolute_difference_in_changes_between_members_as_percent_of_their_mean_size": 39.9}, "RPBE against r²SCAN+rVV10": {"on_each_member's_sign": {"agree": 17, "disagree": 1, "too_close_to_tell": 2}, "on_each_pair's_order": {"agree": 159, "disagree": 7, "too_close_to_tell": 24}, "mean_difference": -0.0275, "mean_absolute_difference_as_percent_of_the_mean_size": 31.9, "mean_absolute_difference_in_changes_between_members_as_percent_of_their_mean_size": 38.2}}}, {"quantity": "energy at the step's foot, from the terrace, in eV", "methods_and_checks": ["Plane-wave PAW in the DFT code. Sites and paths were searched on a learned potential that was corrected to each member's first method, and were converged in every semilocal one, while any hybrid's values are single points. The steps lie only four to six rows apart, and wider terraces weren't tried. That, the slab's thinness and its k-mesh can each move a small value by a large part of itself. It is negative where the step's foot binds the adatom more strongly than the terrace does. It wasn't checked against measurements."], "members": [{"member": "Mg", "note": "Its own record lists a doubt, and the adatom is only metastable on the surface.", "r²SCAN+rVV10": -0.794, "PBEsol": -0.765, "RPBE": -0.691}, {"member": "Al", "note": "Its own record lists a doubt, and the adatom is only metastable on the surface.", "r²SCAN+rVV10": -0.97, "PBEsol": -0.955, "RPBE": -0.863}, {"member": "Ti", "note": "Its own record lists a doubt, and the adatom is only metastable on the surface.", "r²SCAN+rVV10": -1.059, "PBEsol": -1.181, "RPBE": -0.977}, {"member": "Cr", "r²SCAN+rVV10": -0.797, "PBEsol": -0.861, "RPBE": -0.668}, {"member": "Mn", "r²SCAN+rVV10": -0.868, "PBEsol": -0.892, "RPBE": -0.713}, {"member": "Fe", "note": "Its own record lists a doubt, and the adatom is only metastable on the surface.", "r²SCAN+rVV10": -0.855, "PBEsol": -0.958, "RPBE": -0.7}, {"member": "Co", "r²SCAN+rVV10": -0.906, "PBEsol": -0.973, "RPBE": -0.716}, {"member": "Ni", "r²SCAN+rVV10": -0.868, "PBEsol": -0.96, "RPBE": -0.706}, {"member": "Cu", "r²SCAN+rVV10": -0.803, "PBEsol": -0.774, "RPBE": -0.586}, {"member": "Zn", "r²SCAN+rVV10": -0.768, "PBEsol": -0.715, "RPBE": -0.554}, {"member": "Zr", "note": "Its own record lists a doubt, and the adatom is only metastable on the surface.", "r²SCAN+rVV10": -1.41}, {"member": "Nb", "note": "Its own record lists a doubt, and the adatom is only metastable on the surface.", "r²SCAN+rVV10": -1.329, "PBEsol": -1.46, "RPBE": -1.16}, {"member": "Mo", "note": "Its own record lists a doubt, and the adatom is only metastable on the surface.", "r²SCAN+rVV10": -0.968, "PBEsol": -1.16, "RPBE": -0.839}, {"member": "Ru", "note": "Its own record lists a doubt, and the adatom is only metastable on the surface.", "r²SCAN+rVV10": -1.059, "PBEsol": -1.22, "RPBE": -0.885}, {"member": "Rh", "note": "Its own record lists a doubt, and the adatom is only metastable on the surface.", "r²SCAN+rVV10": -1.079, "PBEsol": -1.209, "RPBE": -0.875}, {"member": "Pd", "r²SCAN+rVV10": -0.913, "PBEsol": -0.928, "RPBE": -0.648}, {"member": "Ag", "r²SCAN+rVV10": -0.665, "PBEsol": -0.638, "RPBE": -0.425}, {"member": "In", "r²SCAN+rVV10": -0.561, "PBEsol": -0.565, "RPBE": -0.338}, {"member": "Sn", "r²SCAN+rVV10": -0.806, "PBEsol": -0.816, "RPBE": -0.607}, {"member": "Sb", "r²SCAN+rVV10": -0.812, "PBEsol": -0.845, "RPBE": -0.628}, {"member": "Ta", "note": "Its own record lists a doubt, and the adatom is only metastable on the surface.", "r²SCAN+rVV10": -1.569, "PBEsol": -1.626}, {"member": "W", "note": "Its own record lists a doubt, and the adatom is only metastable on the surface.", "r²SCAN+rVV10": -1.337, "PBEsol": -1.531, "RPBE": -1.172}, {"member": "Ir", "note": "Its own record lists a doubt, and the adatom is only metastable on the surface.", "r²SCAN+rVV10": -1.347, "PBEsol": -1.434, "RPBE": -1.064}, {"member": "Pt", "r²SCAN+rVV10": -1.164, "PBEsol": -1.172, "RPBE": -0.85}, {"member": "Au", "r²SCAN+rVV10": -0.792, "PBEsol": -0.76, "RPBE": -0.517}, {"member": "Bi", "r²SCAN+rVV10": -0.844, "PBEsol": -0.862, "RPBE": -0.648}], "agreement": {"margin": 0.02, "all methods": {"on_each_member's_sign": {"agree": 25, "disagree": 0}, "on_each_pair's_order": {"agree": 248, "disagree": 15, "too_close_to_tell": 37}}, "PBEsol against r²SCAN+rVV10": {"on_each_member's_sign": {"agree": 25, "disagree": 0}, "on_each_pair's_order": {"agree": 260, "disagree": 4, "too_close_to_tell": 36}, "mean_difference": -0.0531, "mean_absolute_difference_as_percent_of_the_mean_size": 7.1, "mean_absolute_difference_in_changes_between_members_as_percent_of_their_mean_size": 32.3}, "RPBE against r²SCAN+rVV10": {"on_each_member's_sign": {"agree": 24, "disagree": 0}, "on_each_pair's_order": {"agree": 227, "disagree": 9, "too_close_to_tell": 40}, "mean_difference": 0.189, "mean_absolute_difference_as_percent_of_the_mean_size": 20.3, "mean_absolute_difference_in_changes_between_members_as_percent_of_their_mean_size": 30.0}}}, {"quantity": "adsorption energy at the step's foot, in eV", "methods_and_checks": ["Plane-wave PAW in the DFT code. Sites and paths were searched on a learned potential that was corrected to each member's first method, and were converged in every semilocal one, while any hybrid's values are single points. The steps lie only four to six rows apart, and wider terraces weren't tried. That, the slab's thinness and its k-mesh can each move a small value by a large part of itself. An adsorption energy is from the clean slab and the free atom, and is negative where the atom binds. Against 26 measured adsorption energies of metal atoms, nearly all on metals, r²SCAN+rVV10's median error is 26% (0.53 eV; always guessing the measured median gives 15%), and it binds too strongly in 21. That misses our mark of 10%."], "members": [{"member": "Mg", "note": "Its own record lists a doubt, and the adatom is only metastable on the surface.", "r²SCAN+rVV10": -3.107, "PBEsol": -3.007, "RPBE": -2.324}, {"member": "Al", "note": "Its own record lists a doubt, and the adatom is only metastable on the surface.", "r²SCAN+rVV10": -4.574, "PBEsol": -4.684, "RPBE": -3.824}, {"member": "Ti", "note": "Its own record lists a doubt, and the adatom is only metastable on the surface.", "r²SCAN+rVV10": -4.76, "PBEsol": -5.465, "RPBE": -4.358}, {"member": "Cr", "r²SCAN+rVV10": -3.293, "PBEsol": -3.517, "RPBE": -2.686}, {"member": "Mn", "r²SCAN+rVV10": -3.748, "PBEsol": -3.927, "RPBE": -2.95}, {"member": "Fe", "note": "Its own record lists a doubt, and the adatom is only metastable on the surface.", "r²SCAN+rVV10": -3.927, "PBEsol": -4.262, "RPBE": -3.116}, {"member": "Co", "r²SCAN+rVV10": -3.957, "PBEsol": -4.185, "RPBE": -3.031}, {"member": "Ni", "r²SCAN+rVV10": -3.859, "PBEsol": -4.407, "RPBE": -3.149}, {"member": "Cu", "r²SCAN+rVV10": -3.798, "PBEsol": -3.728, "RPBE": -2.725}, {"member": "Zn", "r²SCAN+rVV10": -2.191, "PBEsol": -2.082, "RPBE": -1.171}, {"member": "Zr", "note": "Its own record lists a doubt, and the adatom is only metastable on the surface.", "r²SCAN+rVV10": -6.034}, {"member": "Nb", "note": "Its own record lists a doubt, and the adatom is only metastable on the surface.", "r²SCAN+rVV10": -4.906, "PBEsol": -5.649, "RPBE": -4.37}, {"member": "Mo", "note": "Its own record lists a doubt, and the adatom is only metastable on the surface.", "r²SCAN+rVV10": -3.487, "PBEsol": -4.038, "RPBE": -2.887}, {"member": "Ru", "note": "Its own record lists a doubt, and the adatom is only metastable on the surface.", "r²SCAN+rVV10": -4.269, "PBEsol": -4.838, "RPBE": -3.41}, {"member": "Rh", "note": "Its own record lists a doubt, and the adatom is only metastable on the surface.", "r²SCAN+rVV10": -4.179, "PBEsol": -4.978, "RPBE": -3.496}, {"member": "Pd", "r²SCAN+rVV10": -4.077, "PBEsol": -4.021, "RPBE": -2.796}, {"member": "Ag", "r²SCAN+rVV10": -3.164, "PBEsol": -3.041, "RPBE": -2.026}, {"member": "In", "r²SCAN+rVV10": -3.611, "PBEsol": -3.613, "RPBE": -2.635}, {"member": "Sn", "r²SCAN+rVV10": -4.495, "PBEsol": -4.654, "RPBE": -3.558}, {"member": "Sb", "r²SCAN+rVV10": -3.916, "PBEsol": -4.236, "RPBE": -3.073}, {"member": "Hf", "note": "Its own record lists a doubt, and the adatom is only metastable on the surface.", "r²SCAN+rVV10": -6.534, "PBEsol": -6.93}, {"member": "Ta", "note": "Its own record lists a doubt, and the adatom is only metastable on the surface.", "r²SCAN+rVV10": -5.977, "PBEsol": -6.637}, {"member": "W", "note": "Its own record lists a doubt, and the adatom is only metastable on the surface.", "r²SCAN+rVV10": -4.396, "PBEsol": -5.111, "RPBE": -3.802}, {"member": "Ir", "note": "Its own record lists a doubt, and the adatom is only metastable on the surface.", "r²SCAN+rVV10": -4.855, "PBEsol": -5.646, "RPBE": -4.025}, {"member": "Pt", "r²SCAN+rVV10": -5.162, "PBEsol": -5.407, "RPBE": -4.005}, {"member": "Au", "r²SCAN+rVV10": -3.627, "PBEsol": -3.525, "RPBE": -2.364}, {"member": "Bi", "r²SCAN+rVV10": -3.648, "PBEsol": -4.015, "RPBE": -2.88}], "agreement": {"margin": 0.02, "all methods": {"on_each_member's_sign": {"agree": 26, "disagree": 0}, "on_each_pair's_order": {"agree": 287, "disagree": 34, "too_close_to_tell": 4}}, "PBEsol against r²SCAN+rVV10": {"on_each_member's_sign": {"agree": 26, "disagree": 0}, "on_each_pair's_order": {"agree": 292, "disagree": 27, "too_close_to_tell": 6}, "mean_difference": -0.311, "mean_absolute_difference_as_percent_of_the_mean_size": 8.6, "mean_absolute_difference_in_changes_between_members_as_percent_of_their_mean_size": 37.2}, "RPBE against r²SCAN+rVV10": {"on_each_member's_sign": {"agree": 24, "disagree": 0}, "on_each_pair's_order": {"agree": 246, "disagree": 25, "too_close_to_tell": 5}, "mean_difference": 0.848, "mean_absolute_difference_as_percent_of_the_mean_size": 21.4, "mean_absolute_difference_in_changes_between_members_as_percent_of_their_mean_size": 34.8}}}]}